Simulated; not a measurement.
{"formula": "Ac6BiO12", "space_group": "R-3", "property": "magnetic ordering temperature, exchange couplings and magnons", "method": {"name": "r²SCAN linear response, with a classical Monte Carlo", "program": "The DFT code and UppASD 6.0.2"}, "notes": ["These values belong to the calculated collinear order, which may well not be the real one, and another order would have others.", "The spins are turned slightly, with all the electrons free to relax, and the energy is mapped on E = −Σ J e·e over pairs of unit vectors, so a positive J favours parallel spins.", "The Curie–Weiss temperature is much rougher than an ordering temperature, and can have the wrong sign where couplings compete.", "A coupling's neighbours are the number of such pairs that an atom of its first site has, on average.", "An element's sites are numbered as they come in the structure.", "The values leave out spin–orbit coupling.", "The remaining notes are on the crystal's structure and ground state.", "r²SCAN can give a metal moments that are too large, or that the real one lacks, and can choose the wrong order."], "caution": "Some of these results are doubtful; see the notes after them.", "structure": {"cell": {"a": 10.779, "c": 10.305}, "sites": [["Bi", "3a", 0, 0, 0], ["Ac", "18f", 0.0508, 0.2575, 0.6537], ["O", "18f", 0.0391, 0.2279, 0.4047], ["O", "18f", 0.043, 0.1887, 0.8931]], "relaxed_in": "r²SCAN", "starting_structure": "a calculated one from the Alexandria database"}, "values": {"curie_temperature_K": 71, "mean_field_temperature_K": 105, "curie_weiss_temperature_K": 105, "model_keeps_the_order": true, "magnon_bandwidth_meV": 688, "spin_wave_stiffness_meV_Å2": 787, "exchange_stiffness_pJ_per_m": 0.91, "mean_spins_with_what_they_induce_μB": {"O1": 0.17}, "chief_couplings": [{"pair": "O1–O1", "distance_Å": 2.94, "neighbours": 1, "J_meV": 4.71}, {"pair": "O1–O1", "distance_Å": 3.01, "neighbours": 2, "J_meV": 3.53}, {"pair": "O1–O1", "distance_Å": 3.94, "neighbours": 2, "J_meV": -0.23}, {"pair": "O1–O1", "distance_Å": 4.2, "neighbours": 2, "J_meV": -0.46}, {"pair": "O1–O1", "distance_Å": 4.91, "neighbours": 2, "J_meV": 7.75}, {"pair": "O1–O1", "distance_Å": 6.98, "neighbours": 2, "J_meV": 1.03}, {"pair": "O1–O1", "distance_Å": 7.11, "neighbours": 2, "J_meV": -0.65}, {"pair": "O1–O1", "distance_Å": 7.11, "neighbours": 2, "J_meV": 0.61}, {"pair": "O1–O1", "distance_Å": 7.11, "neighbours": 2, "J_meV": -0.02}, {"pair": "O1–O1", "distance_Å": 8.12, "neighbours": 2, "J_meV": -1.3}]}, "ground_state": {"method": "r²SCAN", "program": "dft", "energy_above_hull_meV_per_atom": 41, "magnetic_order": "ferromagnetic"}, "notes_on_the_results": {"notes": ["No d or f shell in it has a moment of over 0.25 μB, so the model takes the atoms with the largest moments for its spins. Such moments needn't act as rigid spins, so its temperatures may be far off.", "An oxide or a halide without a gap is often a false metal, whose couplings can be far from the real crystal's.", "In this calculation it is a metal.", "All of one atom's couplings add up to: O1 +27.2 meV. The model fades them out between 12 and 24 Å, and each sum is of the faded ones, though the chief couplings are given whole.", "In the model this order is stable against every small turn, so no spiral, canting or other order lies lower.", "Moments this small change their size as they turn, which the model leaves out, so the temperatures may be wrong by a factor of two or more.", "The magnons are from linear spin-wave theory without anisotropy. Their stiffness is the geometric mean of three principal values that run from 450 to 1000 meV Å². The higher magnons would be broadened by the electrons' spin flips. The model holds these small moments at a fixed size, so its magnons may be far off.", "The response is on a k-mesh of 275 points, with a smearing of 0.1 eV.", "A metal's distant couplings converge slowly. In our test on 142 metals of up to 16 atoms, by the force theorem, a k-mesh 1.5 times as fine, with the couplings faded out by 36 Å, changed the mean-field temperature by a median 1%. It changed those stiffnesses and magnon speeds that we would give as values by a median 3%, and one in ten by over 14%, and it reversed the order's stability against small turns in 9 of the metals.", "The remaining notes are on the crystal's structure and ground state.", "The ground state's Fermi level lies less than 0.1 eV below a gap of about 2.1 eV, with 1 hole between them for every 19 atoms. The crystal's carriers and moments are those of holes in its anions' p bands. A functional without exact exchange spreads such holes too far, and so can a hybrid on the same symmetric structure. A real crystal would probably trap them, on single anions or in bonds between two, and not be a magnetic metal."]}, "run_times": {"this_property": ["r²SCAN single point (19 atoms, 54 k-points, spin-polarised, light settings): 64 s on 4 vCPUs (Intel Xeon).", "r²SCAN single point with exchange couplings (19 atoms, 275 k-points, spin-polarised): 8.8 min on 16 vCPUs (Intel Xeon).", "UppASD, classical Heisenberg Monte Carlo temperature scan with the model's ground state and spin waves (6 spins and 3,090 couplings per cell, supercells of some thousands of spins): 5.9 min on 2 vCPUs (AMD EPYC).", "Together these used 2.6 vCPU-hours."]}}